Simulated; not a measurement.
{"formula": "Sr10Al4Si6O", "space_group": "Immm", "property": "phonon-limited electrical resistivity", "method": {"name": "An attempt at harmonic phonons and their coupling to the electrons by linear response in r²SCAN, without spin–orbit coupling", "program": "dft", "known_error": "In our tests, several metals that have been made had an imaginary phonon in PBEsol, and of the 48 that didn't, three had one in r²SCAN."}, "structure": {"cell": {"a": 4.828, "b": 13.347, "c": 18.452}, "sites": [["Sr", "2a", 0, 0, 0], ["Sr", "2c", 0.5, 0.5, 0], ["Sr", "4g", 0, 0.3137, 0], ["Sr", "4j", 0.5, 0, 0.3451], ["Sr", "8l", 0, 0.1622, 0.1936], ["Al", "8l", 0, 0.3427, 0.4293], ["Si", "4j", 0.5, 0, 0.1456], ["Si", "8l", 0, 0.179, 0.3687], ["O", "2d", 0.5, 0, 0.5]], "relaxed_in": "r²SCAN", "starting_structure": "a calculated one from the Materials Project"}, "values": {"resistivity_300K_microohm_cm": null}, "ground_state": {"method": "r²SCAN", "program": "dft", "energy_above_hull_meV_per_atom": 11, "magnetic_order": "none"}, "notes_on_the_results": {"notes": ["No value is given. In r²SCAN it has an imaginary harmonic phonon, of 3.6i meV at Γ, but the energy's curvature along that mode is only −0.093 eV/Å². That is small enough to be an error of the meshes or the functional. In that phonon, O has 77% of the atoms' mean square displacement and Sr 19%. That displacement is 98% along c. Of the mean square motion between O and its nearest neighbours (Sr), nearly all is across the bonds. There were 2 runs, in which the phonons' mesh, the k-points and the Fermi surface's mesh stood for supercells of the following widths. At 13, 27 and 80 Å, a calculated phonon was imaginary, at 3.6i meV. At 13, 40 and 80 Å, the same happened."]}, "run_times": {"this_property": ["r²SCAN single point (21 atoms, 24 k-points): 22 s on 4 vCPUs (Intel Xeon).", "r²SCAN single point (21 atoms, 160 k-points): 11 s on 16 vCPUs (AMD EPYC).", "r²SCAN relaxation (21 atoms, 81 k-points, 2 steps): 13 s on 16 vCPUs (Intel Xeon).", "r²SCAN DFPT electron–phonon coupling with its ground state, Boltzmann resistivity and Eliashberg equations, stopped early after an imaginary phonon, 2 runs (21 atoms, 3-point q-mesh): 2.8 min (24 k-points) and 6.7 min (81 k-points) on 60 vCPUs (Intel Xeon).", "Together these used 9.6 vCPU-hours."]}}